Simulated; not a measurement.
{"formula": "SrCu2(SeO3)2Cl2", "space_group": "P2_1", "property": "effective masses", "method": {"name": "r²SCAN without spin–orbit coupling or phonons, as the bare bands' conductivity masses, averaged over each edge's carriers at 300 K", "program": "The DFT code and BoltzTraP2 26.3.1", "known_error": "We have no test on magnets or on bands as narrow as its electrons' and holes', whose masses depend strongly on the functional, and whose real carriers often hop as small polarons."}, "notes": ["A carrier's mass is the harmonic mean over directions.", "The distance to the next band is the least at one k-point, among the states within 0.1 eV of the edge.", "A density-of-states mass is that of one band with both spins which would hold as many carriers.", "The moments are held in their order, which a real crystal may have lost at 300 K. Another order, even of nearly the same energy, can halve or double a heavy mass.", "Values are capped at 50 mₑ. A heavier mass is only rough, and the interpolation's noise can make it far too light.", "Coordinates of k are in the reciprocal axes of the conventional cell.", "The remaining notes are on the crystal's structure and ground state.", "r²SCAN can choose the wrong magnetic order, or give one to a crystal that really has none."], "caution": "Some of these results are doubtful; see the notes after them.", "structure": {"cell": {"a": 7.178, "b": 7.224, "c": 8.074, "beta": 96.11}, "sites": [["Sr", "2a", 0.1266, 0, 0.0692], ["Cu", "2a", 0.3023, 0.9887, 0.5892], ["Cu", "2a", 0.3628, 0.5075, 0.0958], ["Se", "2a", 0.128, 0.6529, 0.3827], ["Se", "2a", 0.354, 0.3584, 0.7865], ["Cl", "2a", 0.1197, 0.7512, 0.7826], ["Cl", "2a", 0.4463, 0.2877, 0.376], ["O", "2a", 0.1068, 0.1744, 0.6156], ["O", "2a", 0.1439, 0.6247, 0.1709], ["O", "2a", 0.1874, 0.8836, 0.3846], ["O", "2a", 0.2079, 0.336, 0.945], ["O", "2a", 0.4389, 0.1347, 0.7675], ["O", "2a", 0.4695, 0.9406, 0.0725]], "relaxed_in": "r²SCAN", "starting_structure": "a calculated one from the Materials Project"}, "values": {"electron_mass_mₑ": 5.4, "electron_masses_by_direction_mₑ": {"along a": 3.0, "along b": 4.6, "normal to the ab plane": "over 50"}, "electron_density_of_states_mass_mₑ": 4.1, "effective_density_of_conduction_states_at_300_K_per_cm3": 2.1e+20, "conduction_bottom_at": "zone-boundary point k = (0.5, 0, −0.5)", "distance_to_the_next_conduction_band_of_its_spin_eV": 0.11, "distance_to_the_conduction_bottom_of_the_other_spin_eV": 0.11, "hole_mass_mₑ": 16, "hole_masses_by_direction_mₑ": {"along b": 7.4, "at 22° from a": 31, "at 16° from [101]": "over 50"}, "hole_density_of_states_mass_mₑ": 8.4, "effective_density_of_valence_states_at_300_K_per_cm3": 6.1e+20, "valence_top_at": "near k = (0.38, 0, 0.27)", "distance_to_the_next_valence_band_of_its_spin_eV": 0.0, "distance_to_the_valence_top_of_the_other_spin_eV": 0.04}, "ground_state": {"method": "r²SCAN", "program": "dft", "energy_above_hull_meV_per_atom": 0, "magnetic_order": "ferrimagnetic"}, "notes_on_the_results": {"notes": ["Electrons, whose edge lies at the zone-boundary point k = (0.5, 0, −0.5): 3.01 mₑ along a, 4.63 along b and 140 normal to the ab plane, with a harmonic mean of 5.41. Their density-of-states mass, that of one band with both spins which would hold as many carriers as all their valleys do, is 4.10 mₑ. At the edge's own wavevector, the next band of its spin lies 0.33 eV higher. Among the states within 0.1 eV of the edge, that vertical distance falls to about 0.11 eV. The other spin's edge lies about 0.11 eV higher.", "Holes, whose edge lies at a point near k = (0.38, 0, 0.27): 7.43 mₑ along b, 30.9 at 22° from a and 59 at 16° from [101], with a harmonic mean of 16.3. Their density-of-states mass, that of one band with both spins which would hold as many carriers as all their valleys do, is 8.42 mₑ. At the edge's own wavevector, the next band of its spin lies 0.15 eV lower. Among the states within 0.1 eV of the edge, that vertical distance falls to zero. The other spin's edge lies about 0.04 eV lower.", "HSE06 puts the valence top near k = (0.33, 0, −0.33), so the holes' masses may differ from these.", "The gap of these bands, 1.36 eV, is well under HSE06's, 3.58, but HSE06 can overstate the gaps of such compounds, so either may be the nearer.", "The remaining notes are on the crystal's structure and ground state.", "Its opposed Cu moments are equal, as in an antiferromagnet, and it counts as ferrimagnetic only because no symmetry relates their sites.", "Without a U, the gap in r²SCAN of a compound with moments on an open d shell can be several times too narrow."]}, "run_times": {"this_property": ["r²SCAN single point with band energies, 6 runs (26 atoms, 120 k-points, spin-polarised): from 55 s (bands at 2 k-points) to 3.8 min (bands at 320 k-points) on 16 vCPUs (AMD EPYC), summing to 14 min.", "BoltzTraP2, band interpolation and Boltzmann transport (26 atoms, 14 bands, 400 irreducible k-points): 6 s on 4 vCPUs (Intel Xeon).", "Together these used 3.7 vCPU-hours."]}}